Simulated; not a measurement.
{"material": "amorphous Hf₀.₉P₀.₁O₂.₀₅ on 3C-SiC", "family": "amorphous insulators on silicon, germanium and other cubic channels", "design": {"channel": "3C-SiC", "host": "Hf", "guest": "P", "share": 0.1, "nitrogen": 0}, "what": "one cell of amorphous Hf₀.₉P₀.₁O₂.₀₅", "formula": "Hf32O74P4", "method": "Quenched from the melt with the learned potential PET-MAD, which also gave the vibrations, and relaxed with its cell in r²SCAN (our DFT code). The gap with vibrations is from one snapshot, so its difference from the gap at rest is noisy. A gap is at Γ. It passes over one filled level for every 20 anions, and up to as many empty ones that are spread over fewer than ten atoms. The optical permittivity is from r²SCAN in VASP.", "check_against_measurements": {"summary": "This method failed its check, against internal photoemission from one group on 12 channels and photoemission from seven groups on silicon. Between channels, a change in the insulator's conduction edge over the channel's valence edge was 0.68 eV off (root mean square), where 0.5 was allowed and predicting no change gives 0.70. A change of insulator was 0.69 eV off for electrons, against 0.64, and 0.87 for holes, against 0.92. Without silica, both were about twice as far off as predicting no change. Against internal photoemission, the conduction edges of insulators other than silica lay 0.5 eV too low on silicon, on average, and 0.5 eV too high on germanium. Barriers for holes were 0.7 eV too high on average, and Al₂O₃'s and HfO₂'s on silicon 0.9 to 2.3 eV too high. Nine of the alloy channels weren't compared, SiGe among them. The channel's gap, which the barrier for electrons subtracts, is unchecked, as are the density, the permittivity and the bonds.", "properties": {}}, "caveats": ["By our own rule, a cell is partly crystallised if its cations' strongest Bragg peak is over half a perfect crystal's. Glassy ones have 0.15 to 0.4 of it, and some lie between.", "The hybrid's gaps of these glasses can miss those of real films by about 2 eV either way. Silica's is 9.9 eV against a measured 8.9 (Afanas'ev and Stesmans, 2000)."], "quench_ps": 14.4, "partly_crystallised": false, "density_g_cm3": 7.776, "optical_permittivity_zz": 3.71, "gap_ev": {"r2scan": 4.709, "hse06": 5.801, "dielectric_dependent_pbe0": 6.755, "dielectric_dependent_pbe0_with_vibrations": 6.336}, "cations": {"Hf": {"anions_around": 6.25, "median_bond_angstrom": 2.091}, "P": {"anions_around": 4.0, "median_bond_angstrom": 1.542}}, "largest_force_left_ev_angstrom": 0.039, "structure_from_learned_potential": {"lattice_angstrom": [[11.556, 0.0, 0.0], [0.0, 11.556, 0.0], [0.0, 0.0, 11.556]], "sites_fractional": [["O", 0.3651, 0.0386, 0.4522], ["Hf", 0.0411, 0.821, 0.1763], ["O", 0.9698, 0.2087, 0.7012], ["O", 0.1019, 0.2844, 0.4718], ["Hf", 0.0353, 0.9252, 0.8515], ["O", 0.5016, 0.4433, 0.357], ["Hf", 0.8715, 0.7181, 0.016], ["O", 0.1302, 0.6949, 0.2715], ["O", 0.0349, 0.6746, 0.5533], ["Hf", 0.218, 0.0155, 0.3514], ["O", 0.3837, 0.8466, 0.5819], ["O", 0.7547, 0.0536, 0.4315], ["O", 0.5794, 0.9985, 0.5251], ["Hf", 0.4394, 0.5411, 0.9807], ["O", 0.0413, 0.6595, 0.0828], ["O", 0.5657, 0.7676, 0.4934], ["O", 0.2318, 0.1603, 0.6381], ["Hf", 0.5957, 0.136, 0.3732], ["Hf", 0.1064, 0.2872, 0.6464], ["O", 0.964, 0.5115, 0.3672], ["O", 0.5027, 0.3759, 0.9905], ["Hf", 0.8343, 0.3768, 0.3053], ["Hf", 0.6096, 0.3908, 0.4826], ["O", 0.1566, 0.7386, 0.8791], ["Hf", 0.1239, 0.7176, 0.6887], ["O", 0.2961, 0.8525, 0.35], ["O", 0.2966, 0.6373, 0.6603], ["O", 0.5562, 0.6678, 0.993], ["Hf", 0.1855, 0.0548, 0.0836], ["Hf", 0.4592, 0.7146, 0.6621], ["O", 0.7727, 0.4559, 0.4563], ["O", 0.7177, 0.4683, 0.8877], ["O", 0.7527, 0.6096, 0.0893], ["O", 0.7256, 0.1069, 0.6387], ["O", 0.4171, 0.7755, 0.8187], ["P", 0.6504, 0.6674, 0.4623], ["O", 0.7317, 0.3573, 0.1646], ["P", 0.098, 0.2806, 0.3409], ["O", 0.4465, 0.2623, 0.7969], ["Hf", 0.4012, 0.2355, 0.63], ["O", 0.1178, 0.5565, 0.766], ["Hf", 0.7931, 0.762, 0.7084], ["Hf", 0.6169, 0.7056, 0.1597], ["O", 0.9211, 0.3417, 0.9284], ["O", 0.3712, 0.39, 0.1934], ["O", 0.1741, 0.1813, 0.2963], ["O", 0.5016, 0.2334, 0.4809], ["Hf", 0.4996, 0.9876, 0.139], ["Hf", 0.0659, 0.5314, 0.225], ["O", 0.1705, 0.8909, 0.7161], ["O", 0.2164, 0.8472, 0.1084], ["O", 0.5238, 0.1707, 0.2139], ["O", 0.4199, 0.0668, 0.6984], ["Hf", 0.098, 0.2961, 0.9738], ["O", 0.8357, 0.5944, 0.6947], ["O", 0.0501, 0.1426, 0.027], ["O", 0.6249, 0.9678, 0.8295], ["O", 0.6184, 0.7404, 0.7315], ["O", 0.092, 0.9815, 0.2257], ["O", 0.7698, 0.7765, 0.8857], ["O", 0.5062, 0.5511, 0.1665], ["O", 0.1512, 0.3352, 0.8141], ["O", 0.6605, 0.2062, 0.8553], ["Hf", 0.2728, 0.9895, 0.6151], ["O", 0.9304, 0.5694, 0.9215], ["O", 0.6371, 0.8601, 0.0831], ["Hf", 0.9137, 0.5556, 0.5272], ["Hf", 0.3016, 0.7335, 0.221], ["Hf", 0.5978, 0.3683, 0.8061], ["O", 0.7715, 0.69, 0.5122], ["O", 0.1988, 0.976, 0.9281], ["O", 0.2869, 0.3715, 0.6238], ["O", 0.5456, 0.3685, 0.6396], ["O", 0.3269, 0.6712, 0.0519], ["O", 0.9806, 0.431, 0.6309], ["Hf", 0.8808, 0.449, 0.7815], ["Hf", 0.4587, 0.8907, 0.4167], ["Hf", 0.1131, 0.5784, 0.9444], ["O", 0.9052, 0.0288, 0.8299], ["O", 0.4881, 0.1134, 0.0073], ["O", 0.2606, 0.2189, 0.0418], ["O", 0.9887, 0.863, 0.0047], ["O", 0.9191, 0.4632, 0.1676], ["O", 0.4624, 0.5209, 0.8016], ["O", 0.6996, 0.2739, 0.376], ["O", 0.8768, 0.7827, 0.1803], ["O", 0.1461, 0.985, 0.4964], ["O", 0.1139, 0.444, 0.0644], ["Hf", 0.8195, 0.1648, 0.7688], ["Hf", 0.2952, 0.8209, 0.948], ["Hf", 0.4259, 0.2554, 0.0918], ["P", 0.4295, 0.4888, 0.2583], ["O", 0.5867, 0.5706, 0.5307], ["O", 0.5637, 0.9738, 0.3032], ["O", 0.6565, 0.6543, 0.3314], ["O", 0.3378, 0.5755, 0.2987], ["O", 0.4433, 0.9015, 0.9923], ["O", 0.3352, 0.0322, 0.1857], ["Hf", 0.5219, 0.0986, 0.84], ["Hf", 0.2873, 0.4862, 0.7499], ["O", 0.1486, 0.3919, 0.2902], ["O", 0.7648, 0.3387, 0.7195], ["Hf", 0.5865, 0.8181, 0.9008], ["O", 0.9671, 0.7943, 0.7531], ["Hf", 0.8022, 0.4434, 0.0401], ["P", 0.7117, 0.0085, 0.5479], ["O", 0.2765, 0.5018, 0.9233], ["O", 0.471, 0.7899, 0.2347], ["O", 0.7704, 0.902, 0.5987], ["O", 0.9696, 0.265, 0.3052]]}, "structure_after_r2scan": {"lattice_angstrom": [[11.035, -0.021, 0.062], [-0.021, 11.812, 0.29], [0.062, 0.29, 11.508]], "sites_fractional": [["O", 0.3681, 0.0423, 0.4411], ["Hf", 0.0264, 0.8065, 0.166], ["O", 0.9075, 0.2538, 0.7436], ["O", 0.0788, 0.2676, 0.4854], ["Hf", 0.0514, 0.9074, 0.8407], ["O", 0.5091, 0.4418, 0.3634], ["Hf", 0.8807, 0.693, 0.9876], ["O", 0.1248, 0.6869, 0.2668], ["O", 0.0359, 0.6769, 0.5509], ["Hf", 0.2093, 0.0074, 0.3452], ["O", 0.3921, 0.8566, 0.5746], ["O", 0.7648, 0.0587, 0.4078], ["O", 0.5902, 0.9971, 0.5204], ["Hf", 0.4517, 0.5456, 0.9937], ["O", 0.0464, 0.6506, 0.0751], ["O", 0.5753, 0.775, 0.4788], ["O", 0.209, 0.1503, 0.652], ["Hf", 0.5787, 0.1531, 0.3907], ["Hf", 0.0814, 0.2808, 0.6637], ["O", 0.9746, 0.4991, 0.3741], ["O", 0.5165, 0.3807, 0.9959], ["Hf", 0.823, 0.3795, 0.3197], ["Hf", 0.608, 0.3957, 0.5221], ["O", 0.1714, 0.7317, 0.8742], ["Hf", 0.1389, 0.7085, 0.6807], ["O", 0.2978, 0.8468, 0.3533], ["O", 0.3153, 0.6366, 0.6445], ["O", 0.5476, 0.698, 0.9938], ["Hf", 0.1866, 0.0381, 0.0744], ["Hf", 0.4731, 0.7257, 0.6494], ["O", 0.7632, 0.4746, 0.4544], ["O", 0.7185, 0.4488, 0.8853], ["O", 0.743, 0.6008, 0.0581], ["O", 0.7507, 0.1046, 0.6143], ["O", 0.4271, 0.7812, 0.8087], ["P", 0.6555, 0.67, 0.4567], ["O", 0.7176, 0.3482, 0.1844], ["P", 0.0902, 0.2727, 0.3535], ["O", 0.427, 0.2565, 0.819], ["Hf", 0.3746, 0.2392, 0.6528], ["O", 0.1386, 0.5531, 0.763], ["Hf", 0.8123, 0.7536, 0.6858], ["Hf", 0.6485, 0.7187, 0.1522], ["O", 0.9078, 0.3365, 0.9631], ["O", 0.3789, 0.4196, 0.1779], ["O", 0.162, 0.1714, 0.3107], ["O", 0.4985, 0.2385, 0.5224], ["Hf", 0.5099, 0.9762, 0.1311], ["Hf", 0.0708, 0.5198, 0.2246], ["O", 0.1834, 0.8791, 0.708], ["O", 0.2197, 0.8408, 0.103], ["O", 0.4887, 0.2161, 0.2569], ["O", 0.4168, 0.0705, 0.71], ["Hf", 0.083, 0.2834, 0.9943], ["O", 0.8353, 0.585, 0.694], ["O", 0.0419, 0.1229, 0.0293], ["O", 0.6538, 0.9948, 0.8301], ["O", 0.6328, 0.7679, 0.715], ["O", 0.085, 0.9602, 0.2203], ["O", 0.7787, 0.774, 0.8687], ["O", 0.5309, 0.5631, 0.1714], ["O", 0.1218, 0.3137, 0.8334], ["O", 0.6523, 0.2111, 0.8405], ["Hf", 0.2764, 0.9928, 0.6095], ["O", 0.9431, 0.5522, 0.9069], ["O", 0.6481, 0.8749, 0.0668], ["Hf", 0.9178, 0.5522, 0.5261], ["Hf", 0.3031, 0.7351, 0.2265], ["Hf", 0.5756, 0.3754, 0.8097], ["O", 0.782, 0.693, 0.5057], ["O", 0.2071, 0.9657, 0.9188], ["O", 0.2443, 0.3668, 0.6428], ["O", 0.4681, 0.4024, 0.6547], ["O", 0.3198, 0.6597, 0.0542], ["O", 0.9821, 0.4289, 0.6315], ["Hf", 0.8659, 0.4271, 0.7821], ["Hf", 0.4668, 0.9001, 0.4055], ["Hf", 0.1302, 0.5655, 0.943], ["O", 0.933, 0.02, 0.7999], ["O", 0.5154, 0.1289, 0.0361], ["O", 0.2585, 0.2082, 0.0543], ["O", 0.9872, 0.8488, 0.996], ["O", 0.9058, 0.4744, 0.1753], ["O", 0.487, 0.5387, 0.8151], ["O", 0.6956, 0.2808, 0.4133], ["O", 0.8486, 0.7578, 0.1608], ["O", 0.1418, 0.9816, 0.4966], ["O", 0.1185, 0.4363, 0.0716], ["Hf", 0.7949, 0.1215, 0.7748], ["Hf", 0.3088, 0.8118, 0.9447], ["Hf", 0.4241, 0.2632, 0.1065], ["P", 0.4452, 0.4973, 0.2613], ["O", 0.581, 0.584, 0.5363], ["O", 0.5654, 0.0016, 0.2923], ["O", 0.6644, 0.6586, 0.3271], ["O", 0.3509, 0.5828, 0.3036], ["O", 0.45, 0.936, 0.9562], ["O", 0.336, 0.0198, 0.1831], ["Hf", 0.5097, 0.0962, 0.8601], ["Hf", 0.3149, 0.4885, 0.7397], ["O", 0.155, 0.3799, 0.3037], ["O", 0.7041, 0.3831, 0.6761], ["Hf", 0.6006, 0.8304, 0.8832], ["O", 0.9794, 0.7766, 0.7536], ["Hf", 0.7885, 0.4299, 0.0513], ["P", 0.7319, 0.0089, 0.5272], ["O", 0.2944, 0.489, 0.9167], ["O", 0.4815, 0.8048, 0.2207], ["O", 0.7966, 0.9039, 0.5779], ["O", 0.9601, 0.2678, 0.3047]]}, "run_times": ["r²SCAN and HSE06 on the channel's crystal in our DFT code (8 atoms): 9 s on 16 vCPUs (AMD EPYC).", "melt, quench and vibrations of the glass with PET-MAD, 6 runs (110 atoms): 2,249 to 2,726 s each on 4 vCPUs (AMD EPYC).", "r²SCAN relaxation of the glass in our DFT code, 6 runs (110 atoms): 255 to 842 s each on 16 vCPUs (AMD EPYC).", "levels of the glass in our DFT code, once with HSE06 and twice with dielectric-dependent PBE0, 6 runs (110 atoms): 584 to 987 s each on 16 vCPUs (AMD EPYC, Intel Xeon).", "melt and quench of the insulator on the channel with PET-MAD, 10 runs (226 atoms): 1,140 to 4,640 s each on 16 vCPUs (AMD EPYC).", "r²SCAN relaxation of the stack in our DFT code, 10 runs (226 atoms): 101 to 424 s each on 16 vCPUs (AMD EPYC, Intel Xeon)."]}